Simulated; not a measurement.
{"formula": "Sc2ZrRh", "space_group": "Imm2", "property": "orbital make-up of the electronic states", "method": {"name": "r²SCAN, with Löwdin's projections of the states", "program": "our DFT code", "known_error": "In our tests on 61 crystals, our DFT code and VASP agreed within 0.05 eV on a centre and 1 point on a share nine times in ten, but another choice of orbitals often changes a share by 10 to 60% of itself, and typically moves a centre by 0.1 eV, or by 0.3 for an early metal's d and 0.7 for a metal's p."}, "notes": ["Our DFT code projects the states on free atoms' orbitals, made orthogonal by Löwdin's method, and our own script averages over energy, so counts and shares are approximate.", "A shell's centre is the mean energy of the middle 80% of its filled states, over all its element's atoms, and its marks are the means around their 10% and 90% points. Its count includes its share of the bonds, so a formally empty shell has one too.", "Energies are from the Fermi level, and states are counted down to −12 eV, or −17 for Sc 3d and Zr 4d. A shell may have gaps between its marks, so its centre is a mean and needn't be a level. Weight in a distant band can pull a mark far out, and the centre too.", "Densities of states are of both spins, and are converged to about 5%, except beside narrow peaks and in dips. Those at the Fermi level are averaged over about 0.1 eV, so beside a steep edge they take in its tail.", "The rest of the states lies in shells that aren't named, such as most elements' outer s, or in no orbital, as between the atoms. Most metals' empty p shells aren't projected on, so their neighbours' counts and shares take in part of that weight.", "The d shell of Sc is wide enough to take in part of the neighbours' states, so its weight in the filled states and at the Fermi level can be too high."], "values": {"filled_shells": {"Sc 3d": {"electrons_per_atom": 1.8, "centre_eV": -1.56, "lower_mark_eV": -3.4, "upper_mark_eV": -0.3}, "Zr 4d": {"electrons_per_atom": 3.2, "centre_eV": -1.74, "lower_mark_eV": -3.6, "upper_mark_eV": -0.3}, "Rh 4d": {"electrons_per_atom": 8.4, "centre_eV": -3.04, "lower_mark_eV": -3.8, "upper_mark_eV": -1.9}}, "states_at_the_fermi_level_per_eV_per_atom": 0.8, "mean_states_per_eV_per_atom_in_ranges_from_the_fermi_level": {"−1.5 to 0 eV": 0.82, "−0.3 to 0 eV": 0.81, "0 to 0.3 eV": 0.68, "0 to 1.5 eV": 1.19}, "shares_at_the_fermi_level_percent": {"Sc 3d": 42, "Zr 4d": 30, "Rh 4d": 9, "the rest": 20}, "states_at_the_fermi_level_per_eV_per_atom_of_its_element": {"Sc 3d": 0.67, "Zr 4d": 0.95, "Rh 4d": 0.27}}, "structure": {"cell": {"a": 3.393, "b": 4.881, "c": 9.838}, "sites": [["Sc", "2a", 0, 0, 0], ["Sc", "2b", 0, 0.5, 0.2087], ["Zr", "2a", 0, 0, 0.4196], ["Rh", "2b", 0, 0.5, 0.7114]], "relaxed_in": "r²SCAN", "starting_structure": "a calculated one from the Alexandria database"}, "ground_state": {"method": "r²SCAN", "program": "our DFT code", "energy_above_hull_meV_per_atom": 58, "magnetic_order": "none"}, "notes_on_the_results": {"notes": ["Within 1.5 eV of the Fermi level the density of states, per eV and atom and averaged over about 0.1 eV, is highest (1.87) at +1.05 eV. Within 1.5 eV of the Fermi level it is lowest (0.60) at the lower end of that range."]}, "run_times": {"this_property": ["Our DFT code, r²SCAN single point with density of states (4 atoms, 11×11×11 k-mesh, 20×20×20 k-mesh for the density of states): 33 s on 16 vCPUs (AMD EPYC)."]}}